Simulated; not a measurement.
{"material": "amorphous Ta₅₇Ti₃₃Si₁₀ oxide", "family": "optical oxide films and glasses", "design": {"base": "Ta", "second": "Ti", "second_percent": 33, "third": "Si", "third_percent": 10, "fourth": null, "fourth_percent": 0}, "nominal_atomic_percent": {"O": 69.56, "Si": 3.04, "Ta": 17.35, "Ti": 10.05}, "method": "One cell of this glass, which learned potentials quenched from the melt and DFT then relaxed. One cell's values scatter about the glass's. Springs kept the hot anions from pairing. So fast a quench leaves more disorder than a real glass has, and the composition may really crystallise or unmix. VASP then calculated the cells in r²SCAN+rVV10 at one k-point, without spin. A cell counts as relaxed if no force is over 0.15 eV/Å. A learned potential proposes how the ions follow a strain or a field, and directions in which it slides are pinned. That can leave one cell's modulus a fifth too high. The moduli are Voigt's averages, an upper bound. Neighbours are counted within 1.32 times the cation's usual distance to its three nearest anions, and their means are over the cations. The mean bond length averages each kind of bond's median. The formation energy is from the elements' crystals and molecules, whose runs had their own cutoff and k-meshes, with no correction. The electrons' responses are plain r²SCAN's. The spectrum is of independent electrons on a finer mesh, with the empty bands raised by HSE06's shift. Tauc's line is fitted where α is 30,000 to 200,000 per cm, and no gap is given where it ends well below the cells' lowest transitions. The index is at 633 nm, from ε∞ in a finite field, with that spectrum's dispersion.", "check_against_measurements": {"summary": "Against measurements on dense films and bulk glasses of oxides and oxynitrides, this method's mean error, and its root-mean-square error in a change, were: density 1% low and 5% (45 cases); Young's modulus 18% low and 21% (29 cases); index 1% high and 3% (34 cases); dielectric constant κ 3% low and 37% (76 cases); Tauc gap 13% low and 23% (31 cases, and 1 with no value). Over amorphous materials of all sorts, they were 1% high and 2% for 50 bond lengths, and 1% high and 13% for 53 coordination numbers. No formation energy or thermal conductivity was compared.", "properties": {"density": {"bar": "met", "least_change_taken_as_resolved": "12%"}, "Young's modulus": {"bar": "missed, with an error in a change of 21% (23% among films), against a bar of 11% and 64% for predicting no change", "least_change_taken_as_resolved": "26%"}, "refractive index": {"bar": "missed, with an error in a change of 4.1% among films, against a bar of 3.5% and 19% for predicting no change", "least_change_taken_as_resolved": "7%"}, "dielectric constant κ": {"bar": "missed, with an error in a change of 37% (45% among films), against a bar of 15% and 90% for predicting no change", "least_change_taken_as_resolved": "57%"}, "Tauc gap": {"bar": "missed, with an error in a change of 23%, against a bar of 9% and 39% for predicting no change", "least_change_taken_as_resolved": "26%"}, "mean bond length": {"bar": "missed, with an error in a change of 2.7% among films, against a bar of 2% and 22% for predicting no change", "least_change_taken_as_resolved": "4%"}, "mean coordination number": {"bar": "missed, with an error in a change of 13% (15% among films), against a bar of 10% and 69% for predicting no change", "least_change_taken_as_resolved": "17%"}}}, "atoms_in_the_cell": {"O": 71, "Si": 3, "Ta": 18, "Ti": 10}, "density_g_per_cm3": 5.946, "youngs_modulus_gpa": 87.619, "mean_coordination": 5.258, "mean_bond_length_angstrom": 1.904, "formation_energy_ev_per_atom": -3.07, "static_dielectric_constant": 20.653, "refractive_index": 2.11, "tauc_gap_ev": 4.372, "bulk_modulus_gpa": 80.355, "shear_modulus_gpa": 33.233, "electronic_dielectric_constant": 4.256, "hse06_gap_between_levels_at_gamma_ev": 4.196, "failures": [], "structure_from_the_learned_potential": {"cubic_cell_side_angstrom": 11.224, "positions_angstrom": {"O": [[9.861, 3.533, 5.441], [1.148, 0.863, 3.908], [4.032, 5.065, 2.865], [11.081, 9.724, 7.103], [6.284, 4.905, 4.141], [0.779, 2.652, 1.725], [3.961, 2.642, 4.155], [10.605, 9.813, 3.254], [8.022, 7.903, 8.614], [4.013, 10.3, 0.469], [2.023, 9.212, 4.63], [8.921, 8.701, 5.743], [4.496, 7.504, 4.717], [1.638, 9.386, 10.852], [11.149, 8.078, 1.201], [3.851, 2.277, 6.772], [4.23, 5.222, 0.371], [10.324, 8.503, 9.461], [7.937, 2.999, 10.632], [3.687, 9.453, 6.525], [5.206, 9.175, 2.928], [5.843, 1.097, 3.035], [10.158, 5.085, 1.765], [6.502, 1.188, 7.891], [7.051, 7.452, 4.396], [8.706, 7.503, 2.433], [10.604, 4.217, 7.999], [0.034, 0.075, 1.138], [7.82, 0.938, 5.362], [11.174, 10.981, 9.59], [9.95, 1.302, 3.424], [2.095, 4.352, 7.161], [5.16, 3.701, 9.002], [5.888, 10.149, 5.237], [10.794, 3.341, 10.443], [1.836, 11.182, 7.14], [4.01, 9.305, 9.248], [4.068, 0.849, 9.16], [9.172, 5.774, 4.994], [2.018, 7.146, 2.938], [6.716, 8.664, 0.724], [5.666, 6.66, 9.884], [1.306, 3.161, 4.963], [3.184, 6.52, 9.008], [2.486, 4.149, 9.829], [3.326, 1.343, 1.951], [8.472, 6.998, 10.956], [3.402, 7.801, 0.812], [6.2, 3.692, 1.752], [9.868, 6.715, 7.435], [7.882, 10.096, 3.094], [3.757, 11.208, 4.114], [1.592, 5.201, 0.991], [6.055, 6.403, 2.036], [10.721, 5.989, 10.614], [1.885, 8.001, 7.392], [10.413, 1.108, 6.329], [6.475, 9.77, 9.667], [7.234, 5.512, 6.578], [5.89, 1.014, 11.112], [5.231, 7.232, 7.179], [8.261, 1.203, 1.528], [4.23, 5.018, 5.745], [8.606, 10.539, 7.731], [1.148, 2.071, 8.4], [2.055, 9.908, 2.104], [8.26, 3.123, 7.358], [11.028, 7.508, 4.198], [9.307, 9.982, 0.581], [8.539, 5.036, 8.935], [9.582, 1.543, 8.689]], "Si": [[5.66, 4.927, 2.675], [2.769, 9.29, 0.765], [4.236, 1.298, 3.312]], "Ta": [[6.983, 2.229, 0.775], [8.249, 1.195, 7.186], [4.165, 9.388, 4.636], [9.157, 7.444, 4.339], [6.914, 7.94, 10.186], [3.727, 8.007, 7.966], [1.46, 0.924, 2.173], [10.942, 9.629, 10.883], [4.125, 5.108, 9.799], [9.553, 11.022, 2.276], [2.986, 6.147, 1.709], [9.06, 4.861, 6.732], [4.969, 10.768, 10.176], [9.406, 8.856, 7.545], [0.222, 0.544, 7.899], [3.051, 3.533, 5.617], [5.757, 6.195, 5.538], [6.679, 8.12, 2.511]], "Ti": [[1.658, 9.493, 6.431], [1.159, 3.859, 8.55], [9.334, 3.265, 9.329], [10.876, 2.201, 4.825], [6.837, 11.189, 4.172], [9.923, 6.739, 0.997], [0.146, 4.11, 0.811], [9.53, 6.498, 9.341], [0.869, 8.605, 3.193], [4.93, 2.091, 8.182]]}}, "structure_relaxed_by_dft": {"cubic_cell_side_angstrom": 11.144, "positions_angstrom": {"O": [[10.189, 3.711, 5.151], [1.31, 0.593, 4.172], [3.878, 5.089, 2.895], [10.967, 9.666, 7.024], [6.25, 4.923, 4.029], [0.681, 2.548, 1.988], [4.217, 2.732, 4.125], [10.302, 9.309, 3.179], [7.789, 7.838, 8.403], [3.924, 10.265, 0.529], [2.219, 9.242, 4.816], [8.697, 8.777, 5.707], [4.458, 7.457, 4.624], [1.559, 9.424, 10.823], [10.864, 7.858, 0.822], [3.804, 2.216, 6.782], [3.967, 5.273, 0.362], [10.092, 8.473, 9.322], [7.967, 3.062, 10.804], [3.771, 9.364, 6.727], [5.301, 9.287, 3.035], [5.883, 1.204, 2.672], [9.892, 4.929, 1.681], [6.492, 1.332, 7.63], [7.061, 7.469, 4.263], [8.574, 7.473, 2.289], [10.477, 4.279, 7.903], [11.143, 11.05, 1.231], [7.642, 0.828, 5.045], [10.854, 10.984, 9.559], [10.181, 1.075, 3.399], [2.004, 4.286, 6.964], [5.091, 3.351, 9.189], [6.022, 9.851, 5.438], [10.787, 3.208, 10.441], [1.752, 11.105, 7.326], [4.583, 8.693, 9.582], [4.236, 0.388, 9.06], [9.336, 6.015, 4.764], [1.692, 7.044, 2.974], [6.33, 8.731, 0.565], [5.637, 6.3, 9.716], [1.566, 3.059, 4.724], [3.318, 6.114, 8.501], [2.409, 4.043, 9.717], [3.192, 1.298, 2.113], [8.153, 6.981, 10.779], [3.217, 7.781, 0.944], [5.99, 3.757, 1.659], [9.77, 6.734, 7.32], [7.772, 9.947, 3.033], [4.351, 0.119, 4.269], [1.387, 5.134, 0.976], [5.882, 6.442, 1.966], [10.314, 5.787, 10.363], [1.945, 8.157, 7.87], [10.286, 1.234, 6.179], [6.727, 9.853, 9.514], [7.395, 5.645, 6.374], [5.974, 1.05, 11.047], [5.339, 7.271, 7.064], [8.313, 1.238, 1.681], [4.391, 4.992, 5.826], [8.718, 10.709, 7.607], [0.954, 2.071, 8.268], [2.001, 9.841, 2.25], [8.206, 3.222, 6.545], [11.097, 7.795, 4.854], [9.108, 9.941, 0.558], [8.289, 4.885, 8.723], [9.314, 1.83, 8.498]], "Si": [[5.506, 4.971, 2.623], [2.669, 9.301, 0.842], [4.353, 1.399, 3.247]], "Ta": [[6.935, 2.235, 0.973], [8.189, 1.392, 6.796], [4.275, 9.29, 4.824], [9.202, 7.772, 4.2], [6.624, 7.875, 9.952], [3.87, 7.865, 8.054], [1.368, 0.777, 2.397], [10.76, 9.511, 10.81], [4.119, 4.908, 9.716], [9.422, 10.873, 2.251], [2.781, 6.092, 1.712], [9.216, 4.931, 6.404], [5.219, 10.592, 10.332], [9.222, 8.915, 7.511], [11.123, 0.53, 7.846], [3.201, 3.542, 5.59], [5.888, 6.223, 5.448], [6.646, 8.123, 2.366]], "Ti": [[1.677, 9.443, 6.666], [1.113, 3.84, 8.409], [9.26, 3.375, 9.428], [11.044, 2.224, 4.695], [6.506, 10.941, 4.074], [9.63, 6.564, 0.825], [0.052, 3.908, 0.94], [9.193, 6.405, 9.096], [0.956, 8.564, 3.594], [4.869, 1.856, 8.175]]}}, "run_times": ["melt and quench on the learned potential PET-MAD-S 1.6 (with VASP's single points, to correct its pressure), 4 runs (102 atoms): 9,415 to 12,140 s each on 4 vCPUs (AMD EPYC).", "r²SCAN+rVV10 relaxation in VASP, 6 runs (98 to 102 atoms): 712 to 6,259 s each on 16 vCPUs (AMD EPYC).", "r²SCAN response to a field in VASP, 4 runs (98 to 102 atoms): 1,290 to 2,645 s each on 16 vCPUs (AMD EPYC, Intel Xeon).", "r²SCAN response to a field in VASP (again, by damped steps, as the Born charges had missed their sum rule) (102 atoms): 4,615 s on 16 vCPUs (AMD EPYC).", "r²SCAN+rVV10 force constants in VASP, 4 runs (98 to 102 atoms): 625 to 819 s each on 16 vCPUs (AMD EPYC, Intel Xeon).", "r²SCAN+rVV10 elastic constants in VASP, 6 runs (98 to 102 atoms): 1,041 to 2,154 s each on 16 vCPUs (AMD EPYC, Intel Xeon).", "HSE06 levels in VASP, 4 runs (98 to 102 atoms): 269 to 339 s each on 16 vCPUs (AMD EPYC, Intel Xeon).", "r²SCAN optical spectrum in VASP, 4 runs (98 to 102 atoms): 552 to 1,056 s each on 16 vCPUs (AMD EPYC, Intel Xeon).", "melt and quench on the learned potential PET-MAD-S 1.6, 2 runs (98 to 102 atoms): 3,954 to 16,449 s each on 4 vCPUs (AMD EPYC, Intel Xeon)."]}